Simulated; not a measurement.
{"formula": "SrMnCl5", "space_group": "C2/c", "property": "electric field gradients and quadrupole couplings", "method": {"name": "r²SCAN+U+rVV10 (U = 1.7 eV on Mn)", "program": "dft", "known_error": "In our tests on 74 crystals, none a known magnet or with a U, 83 quadrupole couplings lay typically 10% from the measured ones, but small ones can be far off, and in four salts with nearly degenerate d orbitals Fe's Mössbauer splittings were mostly 1.6 to 3 times too large."}, "notes": ["The gradients are for atoms at rest. Vzz is the tensor's principal value of largest size. A coupling is the size of eQVzz/h, for the isotope's tabulated quadrupole moment Q (Stone, IAEA, INDC(NDS)-0833, 2021). A site's number counts its element's sites in the structure's order.", "The gradients are those of the magnetic state, whose order, uneven filling of the orbitals or slight distortion can give a site a gradient or an asymmetry that the structure's symmetry forbids. Where it makes a site's atoms differ, the largest is given. An NQR line leaves out the hyperfine field of that order, which would split it.", "The remaining notes are on the crystal's structure and ground state.", "In our tests on five chlorides and bromides, the gap in r²SCAN with a U was up to 1.5 eV too narrow.", "r²SCAN+U+rVV10 can choose the wrong magnetic order, or give one to a crystal that really has none."], "caution": "The crystal's structure or ground state is in some doubt; see the notes after the results.", "structure": {"cell": {"a": 8.827, "b": 9.382, "c": 9.551, "beta": 109.96}, "sites": [["Sr", "4e", 0, 0.0708, 0.25], ["Mn", "4c", 0.25, 0.25, 0], ["Cl", "4e", 0, 0.7669, 0.25], ["Cl", "8f", 0.0814, 0.3279, 0.1177], ["Cl", "8f", 0.2096, 0.0142, 0.0564]], "relaxed_in": "r²SCAN+U+rVV10 (U = 1.7 eV on Mn)", "starting_structure": "a calculated one from the Alexandria database"}, "values": {"sites": {"Sr": {"Vzz_1e21_V_per_m2": 7.57, "asymmetry": 0.5, "isotope": "87Sr", "quadrupole_coupling_size_MHz": 55.8, "highest_NQR_line_MHz": 9.12}, "Mn": {"Vzz_1e21_V_per_m2": 1.0, "asymmetry": 0.7, "isotope": "55Mn", "quadrupole_coupling_size_MHz": 7.97, "highest_NQR_line_MHz": 2.22}, "Cl1": {"Vzz_1e21_V_per_m2": 9.96, "asymmetry": 0.45, "Vzz_axis": "towards a neighbouring Mn", "isotope": "35Cl", "quadrupole_coupling_size_MHz": 19.7, "highest_NQR_line_MHz": 10.2}, "Cl2": {"Vzz_1e21_V_per_m2": 15.3, "asymmetry": 0.17, "Vzz_axis": "towards a neighbouring Mn", "isotope": "35Cl", "quadrupole_coupling_size_MHz": 30.1, "highest_NQR_line_MHz": 15.1}, "Cl3": {"Vzz_1e21_V_per_m2": 12.7, "asymmetry": 0.44, "Vzz_axis": "towards a neighbouring Mn", "isotope": "35Cl", "quadrupole_coupling_size_MHz": 25.1, "highest_NQR_line_MHz": 12.9}}}, "ground_state": {"method": "r²SCAN+U+rVV10", "program": "dft", "energy_above_hull_meV_per_atom": 50, "magnetic_order": "antiferromagnetic"}, "notes_on_the_results": {"notes": ["By Löwdin's projections, Cl1's p orbital along the axis of Vzz holds 1.79 electrons, and the two across it 1.90 each on average; Cl2's p orbital along the axis of Vzz holds 1.65 electrons, and the two across it 1.90 each on average; Cl3's p orbital along the axis of Vzz holds 1.69 electrons, and the two across it 1.88 each on average. These counts move charge from anions to cations, so they compare only between sites with like neighbours, and to about 0.03 electron. In our tests such counts followed large changes of a gradient, but not always those of about 10%.", "The remaining notes are on the crystal's structure and ground state.", "The electrons with a U may settle in several states, and this is the lowest that a search found in this cell."]}, "run_times": {"this_property": ["r²SCAN+U+rVV10 single point with electric field gradients (28 atoms, 48 k-points, spin-polarised): 60 s on 16 vCPUs (Intel Xeon).", "r²SCAN+U+rVV10 single point (28 atoms, 48 k-points, spin-polarised): 97 s on 16 vCPUs (Intel Xeon).", "Together these used 42 vCPU-minutes."]}}